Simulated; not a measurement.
{"formula": "RbPuSbO6", "space_group": "Imma", "property": "orbital make-up of the electronic states", "method": {"name": "r²SCAN, with Löwdin's projections of the states", "program": "our DFT code", "known_error": "In our tests on 61 crystals, our DFT code and VASP agreed within 0.05 eV on a centre and 1 point on a share nine times in ten, but another choice of orbitals often changes a share by 10 to 60% of itself, and typically moves a centre by 0.1 eV, or by 0.3 for an early metal's d and 0.7 for a metal's p."}, "notes": ["Our DFT code projects the states on free atoms' orbitals, made orthogonal by Löwdin's method, and our own script averages over energy, so counts and shares are approximate.", "A shell's centre is the mean energy of the middle 80% of its filled states, over all its element's atoms, and its marks are the means around their 10% and 90% points. Its count includes its share of the bonds, so a formally empty shell has one too.", "What a shell has below the lowest energy that is counted, as in the 2s bands of N, O and F, is left out, so its count can be short.", "Energies are from the valence-band top, and states are counted down to −12 eV, or −17 for Rb 4p and Sb 5s. A shell may have gaps between its marks, so its centre is a mean and needn't be a level. Weight in a distant band can pull a mark far out, and the centre too.", "In reality the 5f states of Pu are much changed by spin–orbit coupling and by correlation, which are left out, so their figures are only a rough guide.", "The shares of the highest filled and the lowest empty state are means over any states that are degenerate with them. Those within 0.3 eV can differ, since a flatter band nearby can outweigh that state.", "The rest of the states lies in shells that aren't named, such as most elements' outer s, or in no orbital, as between the atoms. Most metals' empty p shells aren't projected on, so their neighbours' counts and shares take in part of that weight.", "The d shell of Pu is wide enough to take in part of the neighbours' states, so its weight in the filled states can be too high.", "These states are calculated without spin–orbit coupling, which would split Rb 4p and Sb 5p.", "The remaining notes are on the crystal's structure and ground state.", "A partly filled 5f shell has several states in r²SCAN, and a calculation can end in one that is up to 0.1 eV per atom above the lowest, with another gap and another ranking of the magnetic orders.", "r²SCAN puts the filled 5f levels of plutonium too high and the empty ones too low, so the real gap may be much wider than r²SCAN's, as it was by 1.5 to 2 eV in our tests of three dioxides.", "The ground state's two gaps alone don't show whether spin–orbit coupling has inverted the bands.", "With spin–orbit coupling a gap in r²SCAN is usually too narrow, unless the bands are inverted, so it needn't be nearer the real one than the gap without.", "r²SCAN can choose the wrong magnetic order, or give one to a crystal that really has none."], "caution": "The crystal's structure or ground state is in some doubt; see the notes after the results.", "values": {"filled_shells": {"Rb 4p": {"electrons_per_atom": 6.0, "centre_eV": -9.87, "lower_mark_eV": -9.9, "upper_mark_eV": -9.8}, "Pu 6d": {"electrons_per_atom": 1.6, "centre_eV": -3.95, "lower_mark_eV": -6.0, "upper_mark_eV": -2.4}, "Pu 5f": {"electrons_per_atom": 4.7, "centre_eV": -2.1, "lower_mark_eV": -3.8, "upper_mark_eV": -0.3}, "Sb 5s": {"electrons_per_atom": 0.7, "centre_eV": -8.63, "lower_mark_eV": -12.7, "upper_mark_eV": -6.1}, "Sb 5p": {"electrons_per_atom": 1.0, "centre_eV": -5.29, "lower_mark_eV": -6.7, "upper_mark_eV": -3.1}, "O 2p": {"electrons_per_atom": 4.7, "centre_eV": -2.91, "lower_mark_eV": -5.5, "upper_mark_eV": -1.3}}, "shares_within_0.3_eV_of_the_valence_band_top_percent": {"Pu 5f": 64, "O 2p": 32, "the rest": 3}, "shares_within_0.3_eV_of_the_conduction_band_bottom_percent": {"Pu 5f": 78, "O 2p": 18, "Sb 5s": 1, "the rest": 3}, "shares_of_the_highest_filled_state_percent": {"Pu 5f": 59, "O 2p": 38, "Pu 6d": 1, "the rest": 2}, "shares_of_the_lowest_empty_state_percent": {"Pu 5f": 74, "O 2p": 11, "Sb 5s": 7, "the rest": 8}}, "structure": {"cell": {"a": 7.26, "b": 7.761, "c": 10.686}, "sites": [["Rb", "4e", 0, 0.25, 0.6069], ["Pu", "4a", 0, 0, 0], ["Sb", "4c", 0.25, 0.25, 0.25], ["O", "4e", 0, 0.25, 0.318], ["O", "4e", 0, 0.25, 0.9287], ["O", "16j", 0.1984, 0.0651, 0.1259]], "relaxed_in": "r²SCAN", "starting_structure": "a calculated one from the Alexandria database"}, "ground_state": {"method": "r²SCAN", "program": "our DFT code", "energy_above_hull_meV_per_atom": 64, "magnetic_order": "antiferromagnetic"}, "notes_on_the_results": {"notes": ["The highest energy at which Rb 4p holds most of the states is −9.76 eV, with no empty range between that and the next filled states.", "The remaining notes are on the crystal's structure and ground state.", "The ground state's moments on plutonium are the spins alone, without the orbital moments that spin–orbit coupling brings. The real moments on plutonium, and their order, may be quite different, or they may vanish."]}, "run_times": {"this_property": ["Our DFT code, r²SCAN single point with density of states (18 atoms, 6×6×6 k-mesh, 11×11×11 k-mesh for the density of states, spin-polarised): 3.3 min on 16 vCPUs (Intel Xeon)."]}}